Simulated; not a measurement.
{"formula": "Ga5As2PS3", "space_group": "Pmm2", "property": "Seebeck coefficient against doping and temperature", "of": {"carriers": "holes"}, "method": {"name": "Boltzmann equation at a constant relaxation time, on r²SCAN's bands with spin–orbit coupling", "program": "The DFT code and BoltzTraP2 26.3.1", "known_error": "In our only tests with gaps over 1 eV in r²SCAN, on three oxides and TiCoSb, whose gaps reach 2.2 eV, it fell short of all 14 measured coefficients, typically by a third. Our checks add no k-points between the lines that a note describes, so a value can occasionally be off by several times what they show, above all where many bands cross near an edge, as in a supercell."}, "notes": ["Each mass is that of one parabolic band with as many holes and the same conductivity or Seebeck coefficient.", "While one sign of carrier conducts, the coefficient depends on how the relaxation time changes with energy, and not on its length. The second set of values has scattering in proportion to the density of states, which in doped crystals missed measurements by more, nearly always falling short, and sometimes had the wrong sign.", "Doping only moves the Fermi level in the static crystal's bands, which is crude at 10²¹ per cm³. Phonon drag and polarons are left out, and whether the crystal can be so doped or so heated isn't calculated.", "The remaining notes are on the crystal's structure and ground state.", "The gap in r²SCAN is typically 20 to 30% too narrow, by our tests."], "caution": "Some of these results are doubtful; see the notes after them.", "values": {"net_doping_per_cm3": [1e+18, 1e+19, 1e+20, 1e+21], "seebeck_coefficient_microvolt_per_K": {"300 K": [488, 292, 129, 51], "600 K": [613, 416, 232, 82], "900 K": [676, 478, 284, 110]}, "seebeck_coefficient_with_scattering_by_density_of_states_microvolt_per_K": {"300 K": [438, 240, 49, 55], "600 K": [534, 336, 148, 65], "900 K": [603, 405, 214, 80]}, "seebeck_coefficient_by_axis_microvolt_per_K": {"a": {"300 K": [490, 294, 130, 51], "600 K": [614, 417, 231, 80], "900 K": [673, 475, 282, 103]}, "b": {"300 K": [572, 372, 162, -13], "600 K": [629, 430, 234, 138], "900 K": [754, 557, 369, 275]}, "c": {"300 K": [467, 271, 113, 57], "600 K": [608, 412, 233, 102], "900 K": [690, 493, 302, 143]}}, "conductivity_over_relaxation_time_1e18_per_ohm_m_s": {"300 K": [0.065, 0.64, 4.9, 25], "600 K": [0.039, 0.39, 3.5, 23], "900 K": [0.03, 0.3, 2.8, 22]}, "conductivity_over_relaxation_time_by_axis_1e18_per_ohm_m_s": {"a": {"300 K": [0.17, 1.7, 13, 67], "600 K": [0.1, 1.0, 9.3, 62], "900 K": [0.08, 0.79, 7.6, 57]}, "b": {"300 K": [0.0012, 0.013, 0.15, 0.42], "600 K": [0.001, 0.01, 0.096, 0.52], "900 K": [0.00092, 0.0092, 0.09, 0.89]}, "c": {"300 K": [0.021, 0.2, 1.3, 6.8], "600 K": [0.011, 0.11, 0.97, 6.9], "900 K": [0.0087, 0.087, 0.83, 7.1]}}, "undoped_seebeck_coefficient_microvolt_per_K": {"900 K": -522}, "undoped_seebeck_coefficient_with_scattering_by_density_of_states_microvolt_per_K": {"900 K": -850}, "undoped_seebeck_coefficient_by_axis_microvolt_per_K": {"a": {"900 K": -270}, "b": {"900 K": -992}, "c": {"900 K": -815}}, "undoped_conductivity_over_relaxation_time_1e18_per_ohm_m_s": {"900 K": 0.00031}, "undoped_conductivity_over_relaxation_time_by_axis_1e18_per_ohm_m_s": {"a": {"900 K": 0.00056}, "b": {"900 K": 0.00016}, "c": {"900 K": 0.00023}}, "undoped_carriers_of_each_sign_per_cm3": {"900 K": 2500000000000000.0}, "fermi_level_below_the_valence_band_top_eV": {"300 K": [-0.09, -0.03, 0.05, 0.18], "600 K": [-0.25, -0.13, 0.0, 0.18], "900 K": [-0.44, -0.26, -0.07, 0.17]}, "conductivity_mass_in_electron_masses": {"300 K": [0.43, 0.44, 0.58, 1.1], "600 K": [0.72, 0.73, 0.81, 1.2], "900 K": [0.95, 0.95, 1.0, 1.3]}, "seebeck_mass_in_electron_masses": {"300 K": [0.96, 0.96, 1.1, 1.7], "600 K": [1.3, 1.3, 1.4, 1.4], "900 K": [1.4, 1.4, 1.4, 1.3]}, "highest_power_factor_over_relaxation_time_1e10_W_per_m_K2_s": {"300 K": 9.7, "600 K": 22, "900 K": 32}, "doping_at_that_power_factor_per_cm3": {"300 K": 5e+20, "600 K": 3e+20, "900 K": 4e+20}, "seebeck_coefficient_at_that_power_factor_microvolt_per_K": {"300 K": 82, "600 K": 150, "900 K": 169}, "with_a_coefficient_of_at_least_100_microvolt_per_K": {"highest_power_factor_over_relaxation_time_1e10_W_per_m_K2_s": {"300 K": 8.6}, "doping_at_that_power_factor_per_cm3": {"300 K": 2e+20}, "seebeck_coefficient_at_that_power_factor_microvolt_per_K": {"300 K": 101}}, "gap_of_these_bands_eV": 1.62}, "structure": {"cell": {"a": 3.853, "b": 11.556, "c": 5.521}, "sites": [["Ga", "1a", 0, 0, 0], ["Ga", "2g", 0, 0.3448, 0.0127], ["Ga", "2h", 0.5, 0.1686, 0.4881], ["As", "2g", 0, 0.174, 0.7508], ["P", "1c", 0.5, 0, 0.2465], ["S", "1b", 0, 0.5, 0.7801], ["S", "2h", 0.5, 0.3373, 0.2628]], "relaxed_in": "r²SCAN", "starting_structure": "a calculated one, made by putting other elements into a structure from the Materials Project or the Crystallography Open Database and relaxing it with the learned potential PET-OMat"}, "ground_state": {"method": "r²SCAN", "program": "dft", "energy_above_hull_meV_per_atom": 17, "magnetic_order": "none"}, "notes_on_the_results": {"notes": ["The bands have a gap of 1.62 eV, against a gap of 1.63 eV without spin–orbit coupling.", "Within 0.3 eV of their top, the valence bands have maxima at Γ (one valley) and at the zone-boundary point k = (0, 0.5, 0) (one valley, 0.10 eV lower). Here k is in the reciprocal axes of the conventional cell. Valleys with a barrier of under 15 meV between them count as one. Where two bands cross, the interpolation can make the crossing look like a valley.", "The sums count the calculated bands' states within 1.2 eV of the band edges, with BoltzTraP2's limit on the Fermi function's argument (fd._FD_XMAX) set to 60. For the second set, our script finds the mean squared velocity at each energy in bins of 0.005 meV, on up to eight randomly shifted k-meshes.", "BoltzTraP2 interpolated the bands from 892 k-points that symmetry leaves distinct, and misses further points near the edges by about 1 meV. The crystal's lattice planes lie up to 11.6 Å apart, so each k-point near a band edge was put on a line of 16 across the zone, at right angles to those planes. As a check, the sums were repeated with lines of half as many, and with a Fourier series that is smoother from one line to the next, each time with other random shifts. That changes the given tables of Seebeck coefficients and conductivities by 5% or less, with a coefficient's size taken as at least 86 μV/K and at most 500.", "The undoped values hang on the gap, and the coefficient above all on the assumption that electrons and holes have the same relaxation time. At 900 K they hold only for a perfect crystal, since a real one's defects can outnumber so few carriers. At 300 and 600 K so few carriers cross the gap that they aren't given.", "The values without an axis are for grains of all orientations side by side. It can conduct under 5% as well along b as it does at best, so the coefficient there is of little use.", "The highest power factor is sought among the dopings of 10¹⁷ to 10²¹ per cm³ that give the coefficient the carriers' own sign, and leave the Fermi level within 0.5 eV of the gap. At 300 K its coefficient is under 100 μV/K in size, so the carriers' own conduction of heat would leave a poor thermoelectric."]}, "run_times": {"this_property": ["r²SCAN+SOC single point with band energies, 4 runs (11 atoms, 32 k-points): from 26 s (bands at 42 k-points) to 43 s (bands at 122 k-points) on 16 vCPUs (AMD EPYC), summing to 2.1 min.", "r²SCAN+SOC single point with band energies, 3 runs (11 atoms, 32 k-points): from 92 s (bands at 185 k-points) to 2.4 min (bands at 184 k-points) on 16 vCPUs (Intel Xeon), summing to 5.5 min.", "BoltzTraP2, band interpolation and Boltzmann transport, 3 runs (11 atoms, 18 bands): from 30 s to 39 s (both of those: 892 irreducible k-points) on 4 vCPUs (Intel Xeon), summing to 1.7 min.", "BoltzTraP2, band interpolation and search for valleys (11 atoms, 18 bands, 345 irreducible k-points): 9 s on 4 vCPUs (Intel Xeon).", "Together these used 2.1 vCPU-hours."]}}